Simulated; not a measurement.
{"formula": "Nd3CoGaS7", "space_group": "P6_3", "property": "relaxed structure and formation energy", "method": {"name": "r²SCAN", "program": "our DFT code", "known_error": "On compounds of trivalent lanthanides with 4f in the core in our tests, it missed measured volumes by 1.5% and five formation enthalpies by 0.1 eV per atom on average. Its competing phases and elements may have used any of our builds. Put on one zero, their energies agreed within 0.13 meV per atom in nine of ten, but about one magnetic run in fifty ended in another state."}, "notes": ["A learned potential took the relaxation's first steps, and DFT finished it. No distortion of lower symmetry was looked for, except any that an order of spins or orbitals brings, so the crystal may be unstable against one.", "The hull is built from a list of measured and predicted phases of these elements, in the same method. Most of those were relaxed by a learned potential and then loosely by DFT, which in a few left the potential's cell as it was.", "A label such as S1 counts that element's sites, in the structure's order.", "Our list of phases has no other structure of this formula, so none was compared.", "Nd is calculated as trivalent, with its 4f electrons held in the core, so their moment and levels are left out. Its PAW file is pslibrary's, regenerated with an added f projector that was set by agreement with VASP.", "Holding 4f in the core leaves false steps in formation energy from one lanthanide to the next. The energy above the hull mostly cancels these steps. A frozen 4f shell overstates the lanthanides' contraction. In our r²SCAN tests against measured cells, insulators' volumes were typically 2% too large with Pr or Nd and 1 to 2% too small with Dy to Tm, against 0.5% too large with Y, La or Lu.", "Its gap is called direct or indirect in the zone of the magnetic cell, which is twice as large as the crystal's primitive cell and folds its bands.", "r²SCAN can choose the wrong magnetic order, or give one to a crystal that really has none."], "caution": "Some of these results are doubtful; see the notes after them.", "structure": {"cell": {"a": 9.908, "c": 6.2}, "sites": [["Nd", "6c", 0.1545, 0.3762, 0], ["Co", "2a", 0, 0, 0.1854], ["Ga", "2b", "1/3", "2/3", 0.5765], ["S", "2b", "1/3", "2/3", 0.2148], ["S", "6c", 0.0972, 0.2301, 0.4192], ["S", "6c", 0.0922, 0.5697, 0.7244]], "relaxed_in": "r²SCAN", "before_relaxation": {"source": "a calculated one from the Materials Project", "space_group": "P6_3", "cell": {"a": 9.921, "c": 6.112}, "sites": [["Nd", "6c", 0.15, 0.3724, 0], ["Co", "2a", 0, 0, 0.1896], ["Ga", "2b", "1/3", "2/3", 0.5761], ["S", "2b", "1/3", "2/3", 0.2079], ["S", "6c", 0.0895, 0.2188, 0.4321], ["S", "6c", 0.0905, 0.5716, 0.7251]]}}, "values": {"formation_energy_eV_per_atom": -1.752, "energy_above_hull_meV_per_atom": 11, "band_gap_eV": 0.8, "gap_is_direct": true, "least_direct_gap_eV": 0.8, "density_g_per_cm3": 4.95, "volume_Å3_per_atom": 21.96, "magnetic_order_without_4f_moments": "antiferromagnetic", "kind_of_order_is_decided_in_this_method": false, "net_moment_without_4f_moments_μB_per_formula_unit": 0.0, "dimensions_of_bonding": 3, "is_polar": true, "nearest_neighbours_Å": {"Ga–S": 2.24, "Co–S": 2.46, "Nd–S": 2.85}, "neighbours": {"Nd": "7 S at 2.85 to 3.08 Å [1 more S at 3.82 Å]", "Co": "6 S (3 at 2.46 and 3 at 2.58 Å) [CoS₆ octahedron, angles 83 to 94°]", "Ga": "4 S (1 at 2.24 and 3 at 2.27 Å) [GaS₄ tetrahedron, angles 105 to 114°]", "S1": "1 Ga at 2.24 Å and 3 Nd at 2.85 Å", "S2": "2 Co at 2.46 and 2.58 Å (76° apart) and 3 Nd (1 at 2.85, 1 at 2.89 and 1 at 2.90 Å)", "S3": "1 Ga at 2.27 Å and 3 Nd (1 at 2.86, 1 at 2.92 and 1 at 3.08 Å)"}, "shortest_distances_of_other_pairs_Å": {"Co–Co": 3.1, "Nd–Co": 3.44, "Nd–Ga": 3.64}, "lowest_mixture_of_other_formulas": [{"formula": "Nd3GaS6", "space_group": "Cmc2_1", "share_of_atoms": 0.833, "formation_energy_eV_per_atom": -2.013, "structure_is_by_analogy": true}, {"formula": "CoS", "space_group": "F-43m", "share_of_atoms": 0.167, "formation_energy_eV_per_atom": -0.51, "structure_is_from": "our own calculations"}], "energy_above_that_mixture_meV_per_atom": 11}, "notes_on_the_results": {"notes": ["Its opposed spins lie so far apart that its lead over parallel ones probably comes from another filling of the orbitals, and not from their coupling, so the kind of order isn't decided.", "Through its 7 S, Nd shares a face with 1 Co, edges with 4 Nd, 1 Co and 1 Ga, and corners with 6 Nd, 1 Co and 2 Ga. Through its 6 S, Co shares faces with 3 Nd and 2 Co, edges with 3 Nd, and corners with 3 Nd. Through its 4 S, Ga shares edges with 3 Nd, and corners with 6 Nd.", "The formation energy is relative to double hcp Nd, ferromagnetic fcc Co (lower in r²SCAN than its usual form), α-Ga and orthorhombic S₈.", "In its magnetic order, a distortion shifts atoms by up to 0.02 Å, which is averaged out in the structure that is given.", "Without a U, the gap in r²SCAN of a compound with moments on an open d shell can be several times too narrow."]}, "run_times": {"relaxation_and_ground_state": ["The learned potential PET-OMat, first guess at the structure, which DFT may not use (24 atoms): 12 s on 4 vCPUs (AMD EPYC).", "Our DFT code, r²SCAN single point (24 atoms, 36 k-points, spin-polarised): 66 s on 4 vCPUs (AMD EPYC).", "Our DFT code, r²SCAN single point, 22 runs: from 14 s (24 atoms, 112 k-points, light settings) to 5.3 min (48 atoms, 64 k-points, spin-polarised, light settings) on 16 vCPUs (AMD EPYC), summing to 30 min.", "Our DFT code, r²SCAN relaxation, 5 runs (spin-polarised): from 51 s (24 atoms, 45 k-points, 7 steps) to 1.9 min (48 atoms, 24 k-points, 6 steps) on 16 vCPUs (AMD EPYC), summing to 6.8 min.", "Our DFT code, r²SCAN single point, 2 runs (24 atoms, spin-polarised): 43 s (112 k-points, light settings) and 70 s (96 k-points) on 16 vCPUs (AMD EPYC).", "Our DFT code, r²SCAN relaxation, 2 runs (24 atoms, spin-polarised, 8 steps): 4.5 min (45 k-points) and 6.1 min (96 k-points) on 16 vCPUs (AMD EPYC).", "Our DFT code, r²SCAN single point with band energies, 2 runs (48 atoms, 48 k-points, spin-polarised): 2.5 min (bands at 10 k-points) and 4.2 min (bands at 54 k-points) on 16 vCPUs (AMD EPYC).", "Together these used 15 vCPU-hours."]}}